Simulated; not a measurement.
{"formula": "NaZnInF4", "space_group": "P2_1/m", "property": "relaxed structure and formation energy", "method": {"name": "r²SCAN", "program": "dft", "known_error": "On oxides and halides in our tests, it missed measured formation enthalpies by 0.07 eV per atom and volumes by 1% on average. Its competing phases and elements may have used any of our builds. Put on one zero, their energies agreed within 0.13 meV per atom in nine of ten, but about one magnetic run in fifty ended in another state."}, "notes": ["A learned potential took the relaxation's first steps, and DFT finished it. No distortion of lower symmetry was looked for, except any that an order of spins or orbitals brings, so the crystal may be unstable against one.", "The hull is built from a list of measured and predicted phases of these elements, in the same method. Most of those were relaxed by a learned potential and then loosely by DFT, which in a few left the potential's cell as it was.", "A label such as F1 counts that element's sites, in the structure's order.", "The formation energy is relative to bcc Na, hcp Zn, tetragonal In and F₂ molecules.", "Our list of phases has no other structure of this formula, so none was compared.", "The gap of a halide in r²SCAN is typically 25 to 35% too narrow, by our tests."], "structure": {"cell": {"a": 5.039, "b": 5.346, "c": 7.745, "beta": 95.01}, "sites": [["Na", "2e", 0.2179, 0.25, 0.4756], ["Zn", "2e", 0.7176, 0.25, 0.1379], ["In", "2e", 0.8102, 0.25, 0.8229], ["F", "2e", 0.3628, 0.25, 0.2034], ["F", "2e", 0.6441, 0.25, 0.5754], ["F", "4f", 0.1009, 0.0068, 0.7142]], "relaxed_in": "r²SCAN", "before_relaxation": {"source": "a calculated one from the Alexandria database", "space_group": "P2_1/m", "cell": {"a": 5.261, "b": 5.518, "c": 7.759, "beta": 95.07}, "sites": [["Na", "2e", 0.2265, 0.25, 0.4745], ["Zn", "2e", 0.7241, 0.25, 0.1435], ["In", "2e", 0.8161, 0.25, 0.8259], ["F", "2e", 0.3741, 0.25, 0.1981], ["F", "2e", 0.6364, 0.25, 0.58], ["F", "4f", 0.0917, 0.006, 0.7116]]}}, "values": {"formation_energy_eV_per_atom": -2.475, "energy_above_hull_meV_per_atom": 43, "cohesive_energy_eV_per_atom": 3.68, "band_gap_eV": 3.68, "gap_is_direct": false, "least_direct_gap_eV": 3.79, "density_g_per_cm3": 4.46, "volume_Å3_per_atom": 14.85, "magnetic_order": "none", "dimensions_of_bonding": 3, "is_polar": false, "nearest_neighbours_Å": {"Zn–F": 1.9, "In–F": 2.02, "Na–F": 2.22}, "neighbours": {"Na": "8 F (6 at 2.22 to 2.49 and 2 at 2.80 Å) [1 more F at 3.06 Å]", "Zn": "3 F (1 at 1.90 and 2 at 1.96 Å) and 1 In at 2.52 Å [ZnF₃, with angles of 89 and 104°]", "In": "5 F (1 at 2.02, 2 at 2.18 and 2 at 2.81 Å) and 1 Zn at 2.52 Å", "F1": "1 Zn at 1.90 Å, 1 Na at 2.29 Å and 2 In at 2.81 Å", "F2": "1 In at 2.02 Å and 3 Na (1 at 2.22 and 2 at 2.80 Å)", "F3": "1 Zn at 1.96 Å, 1 In at 2.18 Å and 2 Na at 2.38 and 2.49 Å"}, "shortest_distances_of_other_pairs_Å": {"Na–Zn": 3.47, "Na–Na": 3.5, "Na–In": 3.52, "Zn–Zn": 3.96}, "lowest_mixture_of_other_formulas": [{"formula": "NaZnF3", "space_group": "Pnma", "share_of_atoms": 0.476, "formation_energy_eV_per_atom": -2.77, "structure_is_from": "the Materials Project"}, {"formula": "NaInF4", "space_group": "P2_1", "share_of_atoms": 0.286, "formation_energy_eV_per_atom": -2.9, "structure_is_from": "our own calculations"}, {"formula": "ZnF2", "space_group": "P4_2/mnm", "share_of_atoms": 0.143, "formation_energy_eV_per_atom": -2.591, "structure_is_from": "the Materials Project"}, {"formula": "In", "share_of_atoms": 0.095}], "energy_above_that_mixture_meV_per_atom": 43}, "notes_on_the_results": {"notes": ["Through its 8 F, Na shares faces with 2 In, edges with 4 Na, 1 Zn and 1 In, and corners with 2 Na, 3 Zn and 1 In. Through its 3 F, Zn shares an edge with 1 Na, and corners with 3 Na and 4 In. Through its 5 F, In shares faces with 2 Na, an edge with 1 Na, and corners with 1 Na, 4 Zn and 2 In (In–F–In 144°).", "No moments survive from a start with parallel spins.", "The band gap is indirect, from Γ to the zone-boundary point k = (0, 0, 0.5). The least direct gap lies at the zone-boundary point k = (0, 0, 0.5). Here k is in the reciprocal axes of the conventional cell."]}, "run_times": {"relaxation_and_ground_state": ["The learned potential PET-MAD, first guess at the structure, which DFT may not use (14 atoms): 11 s on 4 vCPUs (AMD EPYC).", "r²SCAN single point, 2 runs (14 atoms): 9 s (48 k-points, spin-polarised) and 22 s (200 k-points) on 4 vCPUs.", "r²SCAN relaxation (14 atoms, 48 k-points, 7 steps): 6 s on 16 vCPUs (AMD EPYC).", "r²SCAN single point with band energies (14 atoms, 48 k-points, bands at 100 k-points): 13 s on 16 vCPUs (Intel Xeon).", "r²SCAN single point with band energies (14 atoms, 48 k-points, bands at 16 k-points): 11 s on 4 vCPUs (Intel Xeon).", "Together these used 8.6 vCPU-minutes."]}}